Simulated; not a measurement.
{"formula": "RbBiMnSe3", "space_group": "P2_1/m", "property": "relaxed structure and formation energy", "method": {"name": "r²SCAN+rVV10", "program": "dft"}, "notes": ["A learned potential took the relaxation's first steps, and DFT finished it. No distortion of lower symmetry was looked for, except any that an order of spins or orbitals brings, so the crystal may be unstable against one.", "The values with spin–orbit coupling rest on a further run, with no atom moved and the spins started along c. All the others leave it out. In our tests on four compounds of Pb, formation energies lay 0.12 eV per atom below measured enthalpies on average without the coupling, and 0.03 below with it.", "The hull is built from a list of measured and predicted phases of these elements, in the same method. Most of those were relaxed by a learned potential and then loosely by DFT, which in a few left the potential's cell as it was.", "In our tests the cohesive energies of 22 transition metals missed by 0.4 eV per atom on average, and a compound carries its elements' errors in proportion.", "Without spin–orbit coupling, which lowers free atoms of Tl, Pb, Bi and Po, the cohesive energy is too high.", "A label such as Se1 counts that element's sites, in the structure's order.", "Our list of phases has no other structure of this formula, so none was compared.", "Its gap is called direct or indirect in the zone of the magnetic cell, which is twice as large as the crystal's primitive cell and folds its bands.", "Without spin–orbit coupling, the gap in r²SCAN+rVV10 of a compound of Pb, Bi or Po can be far wider than the real one, as it is in PbTe and Bi₂Te₃.", "With spin–orbit coupling a gap in r²SCAN+rVV10 is usually too narrow, so it needn't be nearer the real one than the gap without.", "r²SCAN+rVV10 can choose the wrong magnetic order, or give one to a crystal that really has none."], "caution": "Some of these results are doubtful; see the notes after them.", "values": {"formation_energy_eV_per_atom": -0.919, "energy_above_hull_meV_per_atom": 13, "cohesive_energy_eV_per_atom": 3.41, "band_gap_eV": 1.73, "gap_is_direct": false, "least_direct_gap_eV": 1.77, "density_g_per_cm3": 5.19, "volume_Å3_per_atom": 31.26, "magnetic_order": "antiferromagnetic", "kind_of_order_is_decided_in_this_method": true, "net_moment_μB_per_formula_unit": 0.0, "formation_energy_with_spin_orbit_eV_per_atom": -0.87, "band_gap_with_spin_orbit_eV": 1.16, "dimensions_of_bonding": 3, "is_polar": false, "nearest_neighbours_Å": {"Mn–Se": 2.51, "Bi–Se": 2.77, "Rb–Se": 3.45}, "neighbours": {"Rb": "7 Se at 3.45 to 3.57 Å", "Bi": "6 Se at 2.77 to 3.25 Å [BiSe₆ octahedron, uneven bonds, angles 85 to 95°]", "Mn": "4 Se (2 at 2.51 and 2 at 2.56 Å) and 2 Mn at 3.00 Å [MnSe₄ tetrahedron]", "Se1": "1 Mn at 2.51 Å, 2 Bi at 2.93 Å and 3 Rb (1 at 3.47 and 2 at 3.55 Å)", "Se2": "3 Bi (1 at 2.77 and 2 at 2.98 Å) and 2 Rb at 3.45 Å", "Se3": "3 Mn (1 at 2.51 and 2 at 2.56 Å), 1 Bi at 3.25 Å and 2 Rb at 3.57 Å"}, "shortest_distances_of_other_pairs_Å": {"Bi–Mn": 3.67}, "lowest_mixture_of_other_formulas": [{"formula": "RbBi3Se5", "space_group": "C2/m", "share_of_atoms": 0.5, "formation_energy_eV_per_atom": -0.666, "structure_is_from": "the Materials Project"}, {"formula": "Rb2Mn3Se4", "space_group": "Ibam", "share_of_atoms": 0.5, "formation_energy_eV_per_atom": -1.199, "structure_is_from": "the Materials Project"}], "energy_above_that_mixture_meV_per_atom": 13}, "structure": {"cell": {"a": 9.446, "b": 4.224, "c": 9.817, "beta": 106.75}, "sites": [["Rb", "2e", 0.1961, 0.25, 0.233], ["Bi", "2e", 0.665, 0.25, 0.1319], ["Mn", "2e", 0.081, 0.25, 0.6015], ["Se", "2e", 0.1186, 0.25, 0.8656], ["Se", "2e", 0.5465, 0.25, 0.8393], ["Se", "2e", 0.809, 0.25, 0.4749]], "relaxed_in": "r²SCAN+rVV10", "before_relaxation": {"source": "a calculated one from the Alexandria database", "space_group": "P2_1/m", "cell": {"a": 9.655, "b": 4.31, "c": 10.055, "beta": 107.16}, "sites": [["Rb", "2e", 0.1946, 0.25, 0.2324], ["Bi", "2e", 0.6616, 0.25, 0.1353], ["Mn", "2e", 0.0889, 0.25, 0.6071], ["Se", "2e", 0.1254, 0.25, 0.8643], ["Se", "2e", 0.5477, 0.25, 0.8448], ["Se", "2e", 0.8114, 0.25, 0.4753]]}}, "notes_on_the_results": {"notes": ["Through its 6 Se, Bi shares edges with 4 Bi and 2 Mn, and a corner with 1 Mn. Through its 4 Se, Mn shares edges with 2 Bi and 2 Mn, and corners with 1 Bi and 2 Mn (Mn–Se–Mn 111°). That count leaves out Rb.", "The formation energy is relative to bcc Rb, rhombohedral Bi, antiferromagnetic δ-Mn (lower in r²SCAN+rVV10 than its usual form) and trigonal Se.", "Its band edges weren't searched for again with spin–orbit coupling, so its gap with that may be too wide."], "on_the_method": {"known_error": "On compounds with a large volume per atom in our tests, it missed measured formation enthalpies by 0.06 eV per atom and volumes by 1.7% on average. Its competing phases and elements may have used any of our builds. Put on one zero, their energies agreed within 0.13 meV per atom in nine of ten, but about one magnetic run in fifty ended in another state."}}, "run_times": {"relaxation_and_ground_state": ["The learned potential PET-OMat, first guess at the structure, which DFT may not use (12 atoms): 11 s on 4 vCPUs (AMD EPYC).", "r²SCAN+rVV10 single point, 7 runs (12 atoms, spin-polarised): from 17 s (18 k-points, light settings) to 47 s (24 k-points) on 4 vCPUs (Intel Xeon), summing to 3.1 min.", "r²SCAN+rVV10 single point, 9 runs (spin-polarised): from 5 s (24 atoms, 15 k-points, light settings) to 29 s (24 atoms, 60 k-points) on 16 vCPUs, summing to 1.9 min.", "r²SCAN+rVV10 relaxation, 2 runs (spin-polarised): 12 s (12 atoms, 24 k-points, 7 steps) and 38 s (24 atoms, 12 k-points, 9 steps) on 16 vCPUs.", "r²SCAN+rVV10 single point with band energies, 4 runs (24 atoms, spin-polarised): from 27 s (15 k-points, bands at 13 k-points) to 1.9 min (60 k-points, bands at 41 k-points) on 16 vCPUs (Intel Xeon), summing to 5.0 min.", "r²SCAN+rVV10+SOC single point with band energies (24 atoms, 15 k-points, bands at 13 k-points): 2.6 min on 16 vCPUs (Intel Xeon).", "Together these used 3.0 vCPU-hours."]}}